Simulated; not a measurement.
{"formula": "Mg2TiSiN4", "space_group": "Pmn2_1", "property": "spin–orbit splittings at the band edges", "method": {"name": "r²SCAN with spin–orbit coupling", "program": "dft", "known_error": "In our tests on 11 semiconductors with no atom heavier than tellurium, r²SCAN's split-off energies were typically 5% under the measured ones (in Carrier and Wei, arXiv:cond-mat/0403409), while its gaps are usually too narrow, and its spin splittings have had only one test against measurement (Sakano et al., arXiv:1205.3005)."}, "notes": ["The bands, and so the gap, were made self-consistent with spin–orbit coupling, with no atom moved.", "Coordinates of k are in the reciprocal axes of the conventional cell.", "The remaining notes are on the crystal's structure and ground state.", "The gap in r²SCAN is typically 20 to 30% too narrow, by our tests."], "values": {"r²SCAN_gap_without_the_coupling_eV": 3.1, "r²SCAN_gap_with_the_coupling_eV": 3.1, "valence_top_at": "near k = (0, 0, 0.48)", "conduction_bottom_at": "zone-boundary point k = (0, 0.5, 0)", "valence_spin_splitting_meV": 0, "conduction_spin_splitting_meV": 0, "conduction_spin_splitting_coefficient_α_eV_Å": 0.06}, "structure": {"cell": {"a": 6.384, "b": 5.692, "c": 5.049}, "sites": [["Mg", "4b", 0.2486, 0.1701, 0], ["Ti", "2a", 0, 0.3459, 0.4935], ["Si", "2a", 0, 0.6657, 0.9881], ["N", "2a", 0, 0.3798, 0.1181], ["N", "2a", 0, 0.6489, 0.6422], ["N", "4b", 0.2336, 0.8111, 0.0807]], "relaxed_in": "r²SCAN", "starting_structure": "a calculated one from the Alexandria database"}, "ground_state": {"method": "r²SCAN", "program": "dft", "energy_above_hull_meV_per_atom": 94, "magnetic_order": "none"}, "notes_on_the_results": {"notes": ["Without the coupling, neither edge is a threefold level that lies clear of the other bands, so no split-off energy is given.", "Spins at the valence edge: the band's two branches lie within 1 meV of each other. The edge lies 0.026 Å⁻¹ from the zone-boundary point k = (0, 0, 0.5), where time reversal makes them meet, and 2.6 meV higher than the band there. That is more than the splitting, so the edge has been moved by something else, and no linear coefficient describes it.", "Spins at the conduction edge: the band's two branches lie within 1 meV of each other. Near the zone-boundary point k = (0, 0.5, 0) they part by 2αk, with a linear coefficient α of 0.06 eV Å along [0 1 0] and next to nothing across it. The spins keep mostly to one axis, along [1 0 0]. Their component along it makes up 99% of their squared length, with each direction of k weighted by its splitting squared. Rashba's pattern makes up 59% of the spins' squared length, with the same weights."]}, "run_times": {"this_property": ["r²SCAN+SOC single point with band energies (16 atoms, 48 k-points, with a search for the band edges over many further k-points): 30 s on 16 vCPUs (AMD EPYC)."]}}